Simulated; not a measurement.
{"formula": "K3HoBi2Se6", "space_group": "C2/m", "property": "Bader charges", "method": {"name": "r²SCAN+rVV10, with Bader's analysis of the density", "program": "our DFT code", "known_error": "In our tests on ten compounds of lanthanides with 4f in the core, our DFT code's charge on the lanthanide was 0.03 to 0.08 e higher than VASP's, and no other element's differed by more."}, "notes": ["A Bader charge is not an oxidation state: in a salt it's usually smaller, and in an alloy it also counts how the atoms share the space.", "Our own script averages the atoms' charges, and gives any maximum of the density on a bond between two like atoms of a non-metal or metalloid to those atoms.", "The values leave out spin–orbit coupling.", "The remaining notes are on the crystal's structure and ground state.", "Ho is calculated as trivalent, with its 4f electrons held in the core, so their moment and levels are left out. Its PAW file is pslibrary's, regenerated with an added f projector that was set by agreement with VASP.", "Without spin–orbit coupling, the gap in r²SCAN+rVV10 of a compound of Pb, Bi or Po can be far wider than the real one, as it is in PbTe and Bi₂Te₃.", "With spin–orbit coupling a gap in r²SCAN+rVV10 is usually too narrow, so it needn't be nearer the real one than the gap without.", "The ground state's values with spin–orbit coupling are our DFT code's without it, plus the changes that VASP finds in r²SCAN, since our DFT code can't add it with our PAW files that hold 4f electrons in the core."], "caution": "The crystal's structure or ground state is in some doubt; see the notes after the results.", "structure": {"cell": {"a": 7.331, "b": 12.695, "c": 7.957, "beta": 107.88}, "sites": [["K", "2a", 0, 0, 0], ["K", "4g", 0, 0.3298, 0], ["Ho", "2d", 0, 0.5, 0.5], ["Bi", "4h", 0, 0.1662, 0.5], ["Se", "4i", 0.2462, 0, 0.7129], ["Se", "8j", 0.2329, 0.3375, 0.7116]], "relaxed_in": "r²SCAN+rVV10", "starting_structure": "a calculated one from the Alexandria database"}, "values": {"mean_charges_e": {"K": 0.8, "Ho": 1.9, "Bi": 1.2, "Se": -1.12}, "mean_basin_volumes_Å3": {"K": 21.4, "Ho": 16.4, "Bi": 23.7, "Se": 37.4}}, "ground_state": {"method": "r²SCAN+rVV10", "program": "our DFT code", "energy_above_hull_meV_per_atom": 0, "magnetic_order_without_4f_moments": "none"}, "notes_on_the_results": {"notes": ["The remaining notes are on the crystal's structure and ground state.", "The ground state's band edges weren't searched for again with spin–orbit coupling, so its gap with that may be too wide."]}, "run_times": {"this_property": ["Our DFT code, r²SCAN+rVV10 single point with Bader charges (12 atoms, 5×5×5 k-mesh): 22 s on 16 vCPUs (Intel Xeon)."]}}